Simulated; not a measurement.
{"formula": "RbAgYF5", "space_group": "C2/c", "property": "orbital make-up of the electronic states", "method": {"name": "r²SCAN, with Löwdin's projections of the states", "program": "our DFT code", "known_error": "In our tests on 61 crystals, our DFT code and VASP agreed within 0.05 eV on a centre and 1 point on a share nine times in ten, but another choice of orbitals often changes a share by 10 to 60% of itself, and typically moves a centre by 0.1 eV, or by 0.3 for an early metal's d and 0.7 for a metal's p."}, "notes": ["Our DFT code projects the states on free atoms' orbitals, made orthogonal by Löwdin's method, and our own script averages over energy, so counts and shares are approximate.", "A shell's centre is the mean energy of the middle 80% of its filled states, over all its element's atoms, and its marks are the means around their 10% and 90% points. Its count includes its share of the bonds, so a formally empty shell has one too.", "What a shell has below the lowest energy that is counted, as in the 2s bands of N, O and F, is left out, so its count can be short.", "Energies are from the valence-band top, and states are counted down to −12 eV, or −17 for Rb 4p. A shell may have gaps between its marks, so its centre is a mean and needn't be a level. Weight in a distant band can pull a mark far out, and the centre too.", "The shares of the highest filled and the lowest empty state are means over any states that are degenerate with them. Those within 0.3 eV can differ, since a flatter band nearby can outweigh that state.", "The d shell of Y is wide enough to take in part of the neighbours' states, so its weight in the filled states can be too high.", "These states are calculated without spin–orbit coupling, which would split Rb 4p.", "The remaining notes are on the crystal's structure and ground state.", "r²SCAN puts Cu's and Ag's filled d levels too high, so such a compound's gap is typically 1 to 2 eV too narrow, and can close."], "caution": "Some of these results are doubtful; see the notes after them.", "values": {"filled_shells": {"Rb 4p": {"electrons_per_atom": 6.0, "centre_eV": -8.93, "lower_mark_eV": -9.0, "upper_mark_eV": -8.9}, "Ag 4d": {"electrons_per_atom": 9.9, "centre_eV": -0.74, "lower_mark_eV": -2.8, "upper_mark_eV": -0.1}, "Y 4d": {"electrons_per_atom": 1.0, "centre_eV": -4.04, "lower_mark_eV": -4.9, "upper_mark_eV": -2.7}, "F 2p": {"electrons_per_atom": 5.7, "centre_eV": -3.37, "lower_mark_eV": -4.4, "upper_mark_eV": -2.3}}, "shares_within_0.3_eV_of_the_valence_band_top_percent": {"Ag 4d": 79, "F 2p": 19, "Y 4d": 1, "the rest": 2}, "shares_within_0.3_eV_of_the_conduction_band_bottom_percent": {"F 2p": 4, "Ag 4d": 1, "Y 4d": 1, "the rest": 94}, "shares_of_the_highest_filled_state_percent": {"Ag 4d": 77, "F 2p": 22, "the rest": 1}, "shares_of_the_lowest_empty_state_percent": {"F 2p": 3, "Ag 4d": 1, "Y 4d": 1, "the rest": 96}}, "structure": {"cell": {"a": 6.988, "b": 10.826, "c": 8.152, "beta": 102.66}, "sites": [["Rb", "4e", 0, 0.3419, 0.25], ["Ag", "4e", 0, 0.6624, 0.25], ["Y", "4a", 0, 0, 0], ["F", "4e", 0, 0.0746, 0.25], ["F", "8f", 0.1009, 0.1796, 0.5946], ["F", "8f", 0.1952, 0.4455, 0.9679]], "relaxed_in": "r²SCAN", "starting_structure": "a calculated one from the Alexandria database"}, "ground_state": {"method": "r²SCAN", "program": "our DFT code", "energy_above_hull_meV_per_atom": 93, "magnetic_order": "none"}, "notes_on_the_results": {"notes": ["The highest energy at which Rb 4p holds most of the states is −8.84 eV, and the next band begins 3.50 eV above that.", "The rest of the states lies in shells that aren't named, such as most elements' outer s, or in no orbital, as between the atoms. At the conduction-band bottom it is so large that the named shells are a poor description. Most metals' empty p shells aren't projected on, so their neighbours' counts and shares take in part of that weight."]}, "run_times": {"this_property": ["Our DFT code, r²SCAN single point with density of states (16 atoms, 100 k-points, 700-point k-mesh for the density of states): 59 s on 16 vCPUs (Intel Xeon)."]}}